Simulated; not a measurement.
{"formula": "LaCu3Te3", "space_group": "R-3", "property": "band gap", "method": {"name": "HSE06, without phonons or spin–orbit coupling, but for the values that name the coupling", "program": "dft", "known_error": "In our tests on 80 compounds of Cu or Ag, HSE06 missed the measured gap by 0.35 eV on average, and was usually too narrow."}, "notes": ["The change that spin–orbit coupling makes to the gap is from HSE06 made self-consistent with it.", "Coordinates of k are in the reciprocal axes of the conventional cell."], "values": {"band_gap_eV": 1.17, "gap_type": "indirect", "valence_top_at": "Γ", "conduction_bottom_at": "zone-boundary point k = (0.5, 0, 0.5)", "least_direct_gap_eV": 1.74, "least_direct_gap_at": "Γ", "band_gap_with_spin_orbit_eV": 0.93, "least_direct_gap_with_spin_orbit_eV": 1.5}, "structure": {"cell": {"a": 7.476, "c": 21.628}, "sites": [["La", "6c", 0, 0, 0.166], ["Cu", "18f", 0.0087, 0.3623, 0.6241], ["Te", "18f", 0.0025, 0.3155, 0.4128]], "relaxed_in": "r²SCAN+rVV10", "starting_structure": "a calculated one from the Alexandria database"}, "ground_state": {"method": "r²SCAN+rVV10", "program": "dft", "energy_above_hull_meV_per_atom": 74, "band_gap_eV": 0.83, "band_gap_with_spin_orbit_eV": 0.67, "magnetic_order": "none"}, "run_times": {"this_property": ["HSE06 single point with band energies, 2 runs (14 atoms): 15 s (16 k-points, bands at 1 k-point) and 72 s (4×4×4 k-mesh, bands at 2 k-points) on 16 vCPUs (AMD EPYC).", "HSE06 single point (14 atoms, 4×4×4 k-mesh): 47 s on 16 vCPUs (AMD EPYC).", "HSE06+SOC single point with band energies (14 atoms, 16 k-points, bands at 1 k-point): 90 s on 32 vCPUs (AMD EPYC).", "Together these used 84 vCPU-minutes."]}}